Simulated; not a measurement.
{"material": "amorphous B₅₀Si₅₀ at 2.318 g/cm³", "nominal_atomic_percent": {"B": 50.0, "Si": 50.0}, "how_its_cells_were_made": "Learned potentials (NEPs) cooled 6 melts of about 100 atoms (starting temperature 2300 to 2600 K) at 4.9 to 21 K/ps, at the stated density. Of several coolings of each, the amorphous one of lowest energy was annealed by the learned potential PET-MAD. The amorphous ones were 6 from NEP89. VASP, in r²SCAN+rVV10 without spin, then relaxed each glass's atoms at 0 K. Springs hindered gas molecules from forming while it was hot. The density is an input. So fast a quench leaves far more dangling bonds than a real film has, and the composition may really crystallise or unmix.", "cell": "Number 3 of 6. One cell's values scatter about the glass's.", "atoms_in_the_cell": {"B": 50, "Si": 50}, "structure": {"method": "A learned potential's quench, last relaxed in r²SCAN+rVV10 by our DFT code.", "cubic_cell_side_angstrom": 11.169, "positions_angstrom": {"B": [[4.84, 0.25, 11.04], [1.99, 7.23, 1.29], [5.11, 3.07, 0.52], [7.9, 4.7, 8.52], [9.64, 9.11, 4.18], [7.14, 5.72, 7.28], [8.82, 3.96, 5.57], [3.23, 0.6, 0.46], [0.19, 7.5, 9.81], [6.9, 6.13, 9.07], [7.19, 7.4, 7.78], [9.61, 5.21, 8.57], [3.28, 0.39, 8.4], [5.25, 7.42, 3.64], [10.2, 0.79, 4.94], [10.32, 10.21, 5.3], [9.84, 6.97, 9.03], [8.38, 6.78, 6.56], [5.47, 5.78, 10.02], [5.28, 7.88, 5.34], [3.24, 1.43, 1.95], [6.14, 9.39, 5.56], [3.74, 1.26, 9.9], [8.96, 7.9, 7.76], [0.71, 4.96, 10.98], [3.4, 8.44, 1.02], [5.89, 1.51, 0.95], [1.42, 6.77, 2.97], [8.05, 7.56, 9.28], [6.2, 8.55, 2.68], [0.71, 6.71, 0.09], [0.3, 9.42, 4.24], [4.66, 0.5, 1.6], [8.62, 2.28, 1.57], [4.07, 3.03, 10.23], [10.69, 5.68, 0.94], [4.49, 8.48, 2.36], [0.2, 7.11, 1.76], [2.23, 5.79, 0.22], [0.05, 4.03, 1.35], [3.31, 2.48, 0.54], [7.48, 1.14, 1.29], [9.94, 6.43, 7.32], [8.98, 10.78, 4.38], [6.66, 8.2, 4.32], [10.16, 2.8, 1.78], [4.34, 4.57, 9.56], [8.51, 5.9, 9.77], [8.73, 5.06, 6.94], [4.73, 2.27, 2.02]], "Si": [[7.62, 0.74, 3.48], [2.1, 1.58, 3.62], [2.82, 5.54, 2.27], [10.08, 2.52, 5.91], [8.04, 10.9, 11.15], [1.98, 4.47, 6.46], [4.21, 1.11, 6.68], [10.78, 10.99, 8.58], [10.06, 10.02, 0.57], [0.44, 9.47, 10.16], [7.73, 7.95, 1.44], [11.0, 1.47, 3.17], [8.45, 7.45, 4.7], [9.0, 1.04, 9.49], [3.75, 6.82, 10.51], [7.52, 10.69, 6.12], [0.04, 5.34, 2.96], [1.42, 7.83, 4.63], [8.66, 5.84, 0.59], [4.57, 10.6, 5.01], [2.11, 10.07, 0.6], [7.22, 2.76, 4.8], [7.13, 8.83, 10.56], [7.97, 4.18, 2.13], [0.76, 6.61, 6.57], [3.57, 8.59, 4.31], [5.65, 10.56, 2.93], [3.66, 9.48, 8.51], [0.5, 10.44, 2.39], [5.3, 6.28, 6.74], [1.97, 3.82, 1.01], [10.96, 4.02, 9.45], [5.59, 8.64, 7.33], [5.9, 4.9, 0.73], [6.53, 1.58, 6.73], [9.51, 9.74, 7.11], [5.13, 3.33, 3.78], [4.78, 9.37, 10.64], [9.78, 2.61, 10.93], [5.07, 5.53, 2.9], [9.06, 5.22, 4.0], [3.28, 2.87, 5.22], [9.98, 8.48, 2.3], [1.49, 0.69, 7.52], [0.64, 2.87, 7.54], [2.06, 7.54, 8.55], [1.01, 0.03, 5.21], [7.43, 2.65, 8.65], [3.44, 5.53, 7.98], [5.75, 1.91, 10.12]]}}, "density": {"method": "It's an input.", "g_per_cm3": 2.32}, "pressure": {"method": "The static pressure at that density, in r²SCAN+rVV10 by our DFT code.", "known_error": "It was within 1.5 GPa of VASP's in 19 films. It depends on the quench, and isn't a prediction of a deposited film's stress.", "gpa": -2.2}, "thermal_conductivity": {"method": "Calculated by the harmonic theory of Allen and Feldman, in r²SCAN+rVV10 without spin, by our plane-wave PAW DFT code. That relaxed the cell's atoms again at its volume, to 0.003 eV/Å, and found its force constants by perturbation theory, at 500 eV and the k-point (¼, ¼, ¼). They were interpolated to 4×4×4 wavevectors. The long-ranged forces of the Born charges are left out in this cell, where the filled and empty levels at that k-point, which may be a defect's, lie within 0.5 eV, and the levels there are smeared by 0.05 eV. A mode's diffusivity sums its couplings to the others by the heat flux, and we gave that sum's delta function a Gaussian's standard deviation of 1.4 meV, which is four spacings of the lower half of the modes. The modes have Bose–Einstein statistics, and the structure is frozen at every temperature. Anharmonicity, the long free paths of sound waves, any electrons' heat and a film's interfaces are left out.", "known_error": "It failed its check, and can read far too low. For 17 films of silicon nitride, silicon and carbon at room temperature, it gave a median 0.7 of the measured value, and 0.4 to 1.0 for eight in ten. It told them apart no better than one constant does. Hydrogenated silicon came out at a third of the measured value, and a bulk diamond-like carbon at under a tenth. Three carbon films read 0.8 to 1.5 at room temperature, and 0.4 to 0.9 at 100 K.", "cautions": ["Some of these results are doubtful; see the notes after them."], "at_300_k_w_per_m_k": 0.748, "along_x_y_and_z_at_300_k_w_per_m_k": [0.767, 0.755, 0.722], "by_temperature_w_per_m_k": {"100 K": 0.399, "150 K": 0.553, "200 K": 0.649, "250 K": 0.709, "300 K": 0.748, "400 K": 0.793, "500 K": 0.817, "600 K": 0.83}, "notes_on_the_results": {"cautions": ["In this cell, halving or doubling the Gaussian changes the value at 100 K by 17%."]}}, "run_times": ["r²SCAN+rVV10 relaxation, perturbation theory and Allen–Feldman sums in our DFT code (100 atoms): 522 s on 16 vCPUs (AMD EPYC)."]}